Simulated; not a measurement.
{"title": "Dissociative adsorption, on bare monoclinic ZrO₂(-111): AlCl₃ monomer dissociates at its bond to Cl", "sort": "dissociative adsorption", "process": "Steps of this sort occur in chemical vapour and atomic layer deposition. These molecules and this surface are one of many combinations that were calculated for comparison, and need not be a working process.", "equation": "AlCl₃ → AlCl₂* + Cl*", "notation": "A star marks what is bound to the surface. AlCl₃ arrives as a monomer. Such compounds can form dimers or chains, and the energies leave out what it takes to part those.", "surface": "bare monoclinic ZrO₂(-111)", "molecules": ["AlCl₃, aluminium trichloride"], "series": [{"series": "on several surfaces: AlCl₃ monomer dissociates at its bond to Cl", "what_changes": "the surface", "here": "bare monoclinic ZrO₂(-111)"}, {"series": "on bare monoclinic ZrO₂(-111): MCl₃ dissociates at its bond to Cl", "what_changes": "the central atom M", "here": "Al (monomer)"}, {"series": "on bare monoclinic ZrO₂(-111): AlL₃ dissociates at its bond to L", "what_changes": "the ligand L", "here": "Cl (monomer)"}], "method": {"slab": "The slab was cut from the bulk crystal, with 3 trilayers, of which the lowest is held. Its back is bare and relaxed. The cell has r²SCAN+rVV10's own lattice constants. For this record DFT relaxed all but the 36 held atoms of the slab's 108 (Zr₃₆O₇₂), in a periodic cell of 11.97 by 12.18 Å at 114° (1.33 nm²) that is 25 Å high. Any DFT that went into making the slab beforehand, as for its lattice constants, was done in our DFT code, another plane-wave PAW code.", "dft": "Plane-wave PAW DFT in VASP 6.6.1, with a cutoff of 500 eV, the Γ point alone, Gaussian smearing of 0.01 eV and a dipole correction. Each gas is one molecule in a box, at the same cutoff. The PAW datasets are VASP's Al, Cl_h, O_GW_new and Zr_sv_GW, whose projectors are applied in real space on slabs. Structures were converged on r²SCAN+rVV10's own forces, to 0.03 eV/Å unless a doubt says otherwise, by our optimiser, in which a learned potential only chooses the next point. Each energy is then a single point from a fresh start, with its total moment held at a whole number. Where a closed shell on a slab had orbitals that polarise easily, or a narrow gap, a start with opposed moments was tried too, and a triplet if that won, if the gap was narrow or, in r²SCAN+rVV10, if one atom had filled and empty levels close together. A molecule with a small gap was tried at other total moments. Other methods began from r²SCAN+rVV10's moments, and on a slab kept an open shell's total. The lowest state is given, and that search can miss a lower one. The values in HSE06-D3(BJ), rev-vdW-DF2 and RPBE are such single points on r²SCAN+rVV10's structures, and not those methods' own minima or saddles. RPBE has no dispersion term, so can put a state that dispersion binds, as it does a large adsorbed molecule, far too high. Short launches in RPBE start each run, seed its spins, and print the charges of r²SCAN+rVV10's orbitals, which they then hold still. Their energies and forces, of which VASP can warn, aren't used.", "search": "Paths were searched with the potential PET-MAD (PET-MAD-S 1.6, learned from r²SCAN without spin), with D3(BJ) added. From 16 choices of reacting atoms it relaxed 192 poses with the bonds half made, tried to climb from 15 of them to saddles, and drove the bonds from 20 other starts, and found 25 paths, repeats included. The choices were of these sorts: with the molecule's Al brought to an O atom bonded to two Zr, and its Cl to a Zr atom bonded to six O, across the bond between those; with the molecule's Al brought to an O atom bonded to two Zr, and its Cl to a Zr atom bonded to six O; with the molecule's Al brought to an O atom bonded to three Zr, and its Cl to a Zr atom bonded to six O, across the bond between those; with the molecule's Al brought to an O atom bonded to three Zr, and its Cl to a Zr atom bonded to six O; with the molecule's Al brought to an O atom bonded to four Zr, and its Cl to a Zr atom bonded to six O; with the molecule's Al brought to an O atom bonded to four Zr, and its Cl to a Zr atom bonded to six O, across the bond between those. A second learned potential made 143 further searches for saddles and relaxed 200 poses of the adsorbed gas. The path that is given began as the second potential's proposal. 5 of the lowest paths were then tried in DFT. The record gives one that runs downhill from the gas if there is one, and otherwise the lowest, preferring those without side reactions. Each saddle has a negative curvature in DFT, and was followed down on both sides. A lower path, or another reaction altogether, may exist. Any barrier between the gas and the path's start wasn't searched for in DFT.", "zero_point_terms": "They are harmonic, from the vibrations of 15 atoms at and around the reacting bonds, with all the others held. Each is for r²SCAN+rVV10's own states, and needn't suit a method whose value is between others. DFT's are from central differences of 0.03 Å, which soften the turning of an X–H, so that a free H₂'s or HF's reads up to about 200i cm⁻¹. "}, "known_errors": ["This sort of step missed our check against measurements. Against 2 measured activation energies of water's and methanol's sticking on Si(001), with zero-point terms added, r²SCAN+rVV10 was off by 0.45 eV on average (123% of their mean size), and too low in each. On the same structures the error was 0.27 eV (74%) in HSE06-D3(BJ), 0.33 eV (92%) in rev-vdW-DF2, 0.15 eV (40%) in RPBE. An apparent activation energy of sticking is only a rough measure of the saddle's energy from the gas. No precursor was checked. These checks, and any counts of repeated searches, are from calculations in our DFT code, another code. On our DFT code's structures for 81 cases, VASP's barriers and energies differed from that code's by a mean 0.016 eV in r²SCAN+rVV10 (1.4% of their mean size), by 0.009 eV or less in HSE06-D3(BJ) and RPBE (under 1%), and by 0.031 eV in rev-vdW-DF2 (3%). In the 38 quickest of 64 cases that were repeated whole, r²SCAN+rVV10's values differed by a median 0.013 eV (1%). But three of those searches ended with another path or site, and had values up to fourfold, or 1.5 eV, apart.", "In 97 random steps of this kind, searched with one potential, a second search with twice the tries found a path more than 0.1 eV lower, or one with no barrier, in 16, where barriers averaged 0.9 eV. Three slower ones hadn't ended, and neither search can find a mechanism that wasn't among its routes.", "In our DFT code, a finer k-mesh moved barriers and reaction energies by under 0.01 eV on average (under 1%), and by 0.17 eV at most.", "Energies are electronic ones, extrapolated to no smearing, with no zero-point, thermal or entropy terms and no spin–orbit coupling. They hold for this slab and coverage, and the slab's size wasn't varied for this case."], "doubts": ["Some of these results are doubtful; see the notes after them."], "reacting_bonds": {"site_and_mechanism": "with the molecule's Al brought to an O atom bonded to three Zr, and its Cl to a Zr atom bonded to six O", "bonds_to_form": ["Al109–O86", "Cl110–Zr97"], "bonds_to_break": ["Al109–Cl110"]}, "outcome": "One saddle was found on the path.", "values": [{"quantity": "barrier, for a later part of the step", "definition": "The energy of the saddle less that of the adsorbed complex. The path itself starts 0.41 eV above the latter, and no barrier between those two was calculated.", "eV": {"r²SCAN+rVV10": 0.42, "HSE06-D3(BJ)": 0.34, "rev-vdW-DF2": 0.43, "RPBE": 0.62}, "agreement": "The slab's 3 methods with dispersion span 0.09 eV, or 21% of r²SCAN+rVV10's value.", "zero_point_term_to_add_eV": {"r²SCAN+rVV10": 0.0}}, {"quantity": "saddle's energy from the gas, for a later part of the step", "definition": "The energy of the saddle less that of the reactants apart. It's negative where the saddle lies below the gas's level.", "eV": {"r²SCAN+rVV10": -3.1, "HSE06-D3(BJ)": -3.38, "rev-vdW-DF2": -2.72, "RPBE": -1.35}, "agreement": "The slab's 3 methods with dispersion agree on the sign, and span 0.66 eV, or 21% of r²SCAN+rVV10's value. RPBE, without dispersion, has the same sign as r²SCAN+rVV10.", "zero_point_term_to_add_eV": {"r²SCAN+rVV10": 0.05}}, {"quantity": "reverse barrier, for a part of the step", "definition": "The energy of the saddle less that of the path's end.", "eV": {"r²SCAN+rVV10": 0.52, "HSE06-D3(BJ)": 0.46, "rev-vdW-DF2": 0.46, "RPBE": 0.26}, "agreement": "The slab's 3 methods with dispersion span 0.06 eV, or 12% of r²SCAN+rVV10's value.", "zero_point_term_to_add_eV": {"r²SCAN+rVV10": -0.02}}, {"quantity": "adsorption energy", "definition": "The energy of the adsorbed complex less that of the reactants apart. It's negative where the gas binds, before it reacts. Places near the reacting sites were searched, and DFT also began from the lowest pose of a separate search over the whole face.", "eV": {"r²SCAN+rVV10": -3.52, "HSE06-D3(BJ)": -3.72, "rev-vdW-DF2": -3.15, "RPBE": -1.96}, "agreement": "The slab's 3 methods with dispersion agree on the sign, and span 0.57 eV, or 16% of r²SCAN+rVV10's value. RPBE, without dispersion, has the same sign as r²SCAN+rVV10.", "zero_point_term_to_add_eV": {"r²SCAN+rVV10": 0.05}}, {"quantity": "reaction energy", "definition": "The energy of the path's end less that of the reactants apart. It's negative where the step releases energy. The product is the minimum in which this path ends, and may not be the lowest.", "eV": {"r²SCAN+rVV10": -3.61, "HSE06-D3(BJ)": -3.84, "rev-vdW-DF2": -3.18, "RPBE": -1.6}, "agreement": "The slab's 3 methods with dispersion agree on the sign, and span 0.66 eV, or 18% of r²SCAN+rVV10's value. RPBE, without dispersion, has the same sign as r²SCAN+rVV10.", "zero_point_term_to_add_eV": {"r²SCAN+rVV10": 0.06}}], "notes": ["A separate search over sites and conformers found no product of this equation alone that lies more than 0.05 eV below this path's.", "No rate is given, since the barrier or the vibrations that were calculated don't support one.", "HSE06-D3(BJ)'s exact exchange is on VASP's coarser grid (PRECFOCK = Fast). "], "states": {"about": "All of these are r²SCAN+rVV10's, unless a key names another method. An atom's number is its place in the cell, and a bonded neighbour is any atom within about 1.3 times the sum of the covalent radii, which at a saddle can be a mere contact. Energies count from the surface before the step, with any arriving gas far away. An imaginary wavenumber is from DFT's curvature along a direction that the optimiser's model gave, so its size is roughly a lower limit. A slab's gap and edges are those of the whole thin slab at its k-points, surface states and underside included, so they aren't the material's own. Where a molecule has no bound empty level, its LUMO is a state of its box. The dipole is the whole cell's, and is positive where its positive end is on top. Bader's charges are from VASP's smooth valence density, in basins that critic2 found, and in tests lay up to 0.23 e from those of our DFT code (about 6% of Si's, and 10% of H's). ", "in_order": [{"state": "the surface before the step", "is": "a minimum", "bonded_neighbours_Å": {"O86": "Zr83 2.09, Zr93 2.11, Zr88 2.15", "Zr97": "O107 1.98, O73 2.00, O94 2.13, O76 2.26, O103 2.27, O100 2.28"}, "bader_charges_e": {"O86": -1.34, "Zr97": 2.64}, "gap_eV": {"r²SCAN+rVV10": 4.16, "HSE06-D3(BJ)": 5.25}, "band_edges_from_the_vacuum_eV": {"r²SCAN+rVV10": {"highest_filled": -6.88, "lowest_empty": -2.72}, "HSE06-D3(BJ)": {"highest_filled": -7.57, "lowest_empty": -2.32}}, "dipole_e_Å": 0.0}, {"state": "the arriving gas", "is": "a molecule of AlCl₃", "lengths_Å": {"Al109–Cl110": 2.06}, "bonded_neighbours_Å": {"Al109": "Cl112 2.06, Cl111 2.06, Cl110 2.06", "Cl110": "Al109 2.06"}, "bader_charges_e": {"Al109": 2.36, "Cl110": -0.79}, "homo_lumo_gap_eV": {"r²SCAN+rVV10": 6.52, "HSE06-D3(BJ)": 7.16}}, {"state": "the adsorbed complex", "is": "a minimum off the path, the lowest that was found with the gas whole, which may lie at another site", "energy_eV": -3.52, "lengths_Å": {"Al109–Cl110": 2.2, "Al109–O108": 1.74, "Cl110–Zr98": 2.79}, "bonded_neighbours_Å": {"Zr98": "O74 2.04, O95 2.11, O77 2.18, O108 2.18, O104 2.20, O101 2.25, Cl110 2.79", "O108": "Al109 1.74, Zr84 2.09, Zr98 2.18", "Al109": "O108 1.74, Cl111 2.09, Cl110 2.20, Cl112 2.20", "Cl110": "Al109 2.20, Zr98 2.79"}, "bader_charges_e": {"Zr98": 2.67, "O108": -1.46, "Al109": 2.41, "Cl110": -0.78, "sum over the atoms from the gas": 0.04}, "gap_eV": {"r²SCAN+rVV10": 4.16, "HSE06-D3(BJ)": 5.25}, "dipole_e_Å": -0.57, "other_bonds_since_the_reactants": "Zr91–Cl112, Zr98–Cl110 and O108–Al109 formed"}, {"state": "the path's start", "is": "a minimum", "energy_eV": -3.1, "lengths_Å": {"Al109–O86": 1.98, "Cl110–Zr97": 2.63, "Al109–Cl110": 2.49}, "other_bonds_since_the_reactants": "Zr93–Cl111 and O107–Al109 formed"}, {"state": "the saddle", "is": "a saddle", "energy_eV": -3.1, "lengths_Å": {"Al109–O86": 1.91, "Cl110–Zr97": 2.55, "Al109–Cl110": 2.76}, "angles_deg": {"Cl110–Al109–O86": 134, "Al109–Cl110–Zr97": 76}, "bonded_neighbours_Å": {"O86": "Al109 1.91, Zr88 2.22, Zr83 2.25, Zr93 2.32", "Zr97": "O94 2.08, O73 2.14, O107 2.16, O103 2.22, O76 2.22, O100 2.27, Cl110 2.55", "Al109": "O107 1.77, O86 1.91, Cl112 2.13, Cl111 2.22, Cl110 2.76", "Cl110": "Zr97 2.55, Al109 2.76"}, "bader_charges_e": {"O86": -1.48, "Zr97": 2.67, "Al109": 2.44, "Cl110": -0.71, "sum over the atoms from the gas": 0.14}, "gap_eV": {"r²SCAN+rVV10": 4.04, "HSE06-D3(BJ)": 5.03}, "dipole_e_Å": -0.78, "other_bonds_since_the_reactants": "Zr93–Cl111 and O107–Al109 formed"}, {"state": "the path's end", "is": "a minimum", "energy_eV": -3.61, "lengths_Å": {"Al109–O86": 1.81, "Cl110–Zr97": 2.91, "Al109–Cl110": 4.45}, "bonded_neighbours_Å": {"O86": "Al109 1.81, Zr88 2.21, Zr83 2.23, Zr93 2.34", "Zr97": "O73 2.07, O94 2.13, O107 2.15, O76 2.15, O100 2.20, O103 2.22, Cl110 2.91", "Al109": "O107 1.75, O86 1.81, Cl112 2.12, Cl111 2.16", "Cl110": "Zr90 2.59, Zr97 2.91"}, "bader_charges_e": {"O86": -1.5, "Zr97": 2.69, "Al109": 2.43, "Cl110": -0.7, "sum over the atoms from the gas": 0.13}, "gap_eV": {"r²SCAN+rVV10": 4.09, "HSE06-D3(BJ)": 5.14}, "dipole_e_Å": -0.47, "other_bonds_since_the_reactants": "Zr90–Cl110, Zr93–Cl111 and O107–Al109 formed"}]}, "structures": {"about": "Positions in Å of the reacting groups and the atoms that hold them, with the vacuum along +z. The slab is periodic in its plane, so two bonded atoms may be printed a cell apart. The minima and saddles are r²SCAN+rVV10's.", "the path's start": "O73 0.42 10.11 12.34; O76 -2.38 11.06 12.69; Zr83 2.20 9.22 13.23; O86 0.94 7.60 14.12; Zr88 2.01 5.76 13.44; Zr90 -3.59 9.45 13.38; Zr93 -1.22 6.92 13.76; O94 0.76 12.58 13.83; Zr97 -0.58 11.00 13.98; O100 -1.66 9.01 14.08; O103 -1.67 12.89 14.35; O107 1.15 10.02 14.78; Al109 0.61 8.64 15.77; Cl110 -0.90 10.47 16.54; Cl111 -0.93 7.12 16.39; Cl112 2.24 8.12 17.03", "the saddle": "O73 0.42 10.09 12.36; O76 -2.38 11.06 12.70; Zr83 2.20 9.23 13.23; O86 0.96 7.58 14.12; Zr88 2.01 5.75 13.43; Zr90 -3.60 9.45 13.38; Zr93 -1.23 6.92 13.75; O94 0.76 12.57 13.83; Zr97 -0.59 11.00 14.01; O100 -1.66 8.99 14.06; O103 -1.68 12.90 14.34; O107 1.14 9.99 14.81; Al109 0.68 8.55 15.74; Cl110 -1.02 10.60 16.48; Cl111 -0.93 7.18 16.40; Cl112 2.29 8.05 17.03", "the path's end": "O73 0.46 10.18 12.36; O76 -2.34 11.06 12.66; Zr83 2.21 9.26 13.22; O86 1.02 7.57 14.06; Zr88 2.06 5.74 13.39; Zr90 -3.57 9.50 13.49; Zr93 -1.20 6.93 13.72; O94 0.80 12.56 13.88; Zr97 -0.61 10.97 13.94; O100 -1.51 8.96 13.92; O103 -1.62 12.92 14.30; O107 0.97 9.95 14.97; Al109 0.89 8.35 15.68; Cl110 -2.91 10.67 15.70; Cl111 -0.89 7.42 16.48; Cl112 2.55 7.71 16.83"}, "notes_on_the_results": {"doubts": ["The path's start lies 0.41 eV above the adsorbed complex. No path up to it was converged, so a higher saddle may lie there. Or a much easier way may start from that complex.", "At the path's start Al109–Cl110 lengthened by over a fifth already. No saddle was located for that, and one may lie higher."]}, "run_times": ["search for the step's paths with the learned potential PET-MAD and D3(BJ) (112 atoms): 3,475 s on 16 vCPUs (AMD EPYC).", "first guesses at the step's saddles with the learned potential PET-MAD and D3(BJ) (112 atoms): 416 s on 16 vCPUs (AMD EPYC).", "searches for saddles and their ends with a learned potential, and not DFT, 3 runs (112 atoms): 22 to 263 s each on one shared H100.", "turning groups about their bonds, with no energies: 3 s on 4 vCPUs (AMD EPYC).", "relaxations with a learned potential, and not DFT, 2 runs (112 atoms): 28 to 44 s each on one shared H100.", "checks of the proposed structures with the learned potential PET-MAD and D3(BJ), 2 runs (112 atoms): 27 to 211 s each on 8 vCPUs (AMD EPYC).", "r²SCAN+rVV10 relaxation in VASP, with the learned potential PET-MAD choosing the steps, 9 runs (108 to 112 atoms): 340 to 1,186 s each on 32 vCPUs (AMD EPYC, Intel Xeon).", "r²SCAN+rVV10 single point in VASP, after a rough start in RPBE, 12 runs (108 to 112 atoms): 251 to 1,460 s each on 32 vCPUs (AMD EPYC, Intel Xeon).", "r²SCAN+rVV10 relaxation of a molecule in VASP, with the learned potential PET-MAD choosing the steps (4 atoms): 78 s on 8 vCPUs (AMD EPYC).", "r²SCAN+rVV10 single point of a molecule in VASP, after a rough start in RPBE (4 atoms): 102 s on 8 vCPUs (AMD EPYC).", "r²SCAN+rVV10 search for saddles and their ends in VASP, with the learned potential PET-MAD choosing the steps (112 atoms): 5,964 s on 32 vCPUs (Intel Xeon).", "search for the lowest product with the learned potential PET-MAD and D3(BJ) (112 atoms): 415 s on 16 vCPUs (AMD EPYC).", "rev-vdW-DF2 single point of a molecule in VASP, after a rough start in RPBE (4 atoms): 28 s on 8 vCPUs (AMD EPYC).", "RPBE single point of a molecule in VASP, after a rough start in RPBE (4 atoms): 21 s on 8 vCPUs (AMD EPYC).", "HSE06-D3(BJ) single point of a molecule in VASP, after a rough start in RPBE (4 atoms): 35 s on 8 vCPUs (AMD EPYC).", "rev-vdW-DF2 single point in VASP, after a rough start in RPBE, 4 runs (108 to 112 atoms): 294 to 388 s each on 16 vCPUs (AMD EPYC).", "RPBE single point in VASP, after a rough start in RPBE, 4 runs (108 to 112 atoms): 256 to 333 s each on 16 vCPUs (AMD EPYC).", "HSE06-D3(BJ) single point in VASP, after a rough start in RPBE, 4 runs (108 to 112 atoms): 792 to 1,620 s each on 32 vCPUs (AMD EPYC, Intel Xeon).", "r²SCAN+rVV10 force constants by finite differences in VASP, 4 runs (108 to 112 atoms): 8,130 to 14,594 s each on 32 vCPUs (AMD EPYC, Intel Xeon).", "r²SCAN+rVV10 force constants by finite differences in VASP (4 atoms): 658 s on 8 vCPUs (AMD EPYC)."]}